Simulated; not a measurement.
{"material": "ErAu on Ge(110)", "family": "metallic compounds on silicon and germanium", "design": {"semiconductor": "Ge", "face": "(110)", "contact": "ErAu"}, "name": "ErAu on Ge(110)", "semiconductor": "Ge", "semiconductor_face": "(110)", "contact": "ErAu", "contact_structure": "relaxed from COD 1510124", "contact_space_group": "Pm-3m", "spin": "none, so any magnetic order is left out", "terminating_element": null, "segregated_element": null, "method": "Periodic cells of alternating semiconductor and contact, each with two interfaces and its own orientation of the contact, which takes the strain. The learned potential PET-MAD chose each cell's endings and arrangement. Our DFT code then relaxed all but the semiconductor's middle in r²SCAN (PAW, 480 eV). A barrier joins r²SCAN's Fermi level to the bulk's HSE06 band edges through the electrostatic potential in that middle, with spin–orbit coupling in the valence edge. It and the interface energy are means of the cell's two interfaces. The interface energy is against the bulk semiconductor and the strained contact, whose strain energy is the learned potential's, at the chemical potentials given, which are in the middle of any range that is left free, and against the pure element for any added atoms. That with no reservoir has each cell at the potentials that favour it least, of those that the two crystals allow. A relaxation has settled once its forces are under 0.12 eV/Å and the next step promises under 0.03 eV, or once they are under 0.35 eV/Å and two steps have gained under 0.03 eV.", "check_against_measurements": {"summary": "This method failed its comparison with measurements on such contacts. Against published barriers of 12 compound contacts on Si and Ge, half of them sputtered nitrides and most with one reading, it was 0.30 eV off (root mean square). The difference between two contacts was 0.36 eV off, which is worse than the 0.26 eV of predicting none, and had the right sign in only 7 of 18 pairs that differ by 0.2 eV or more. Three of the nitrides, including the worst miss, had an amorphous layer at the interface, which the calculation lacks, but it fails without them too. SiGe and interface energies are unchecked. So these values are this method's, and aren't known to be a real contact's.", "properties": {}}, "known_limit": "In the comparison with measurements, six of the seven contacts on Ge whose electron barriers were calculated under 0.35 eV measure 0.49 to 0.60 eV. So a low calculated electron barrier on Ge, or a high one for holes, is probably not a real contact's. Where our DFT code holds a lanthanide's 4f shell in the core, it uses pslibrary's PAW files with an added f projector. That projector was set by agreement with VASP, so a repeat in VASP isn't wholly independent.", "notes": ["the 4f electrons of Er are held in the core, as for a trivalent atom", "every interface is clean and at 0 K; the search lets the outer 3 to 4 Å of each crystal mix, which for a reactive metal can take up most or all of the contact, as that may be only 11 Å thick", "the search is short and can miss the lowest arrangement, and the barriers have no image lowering or band bending", "the k-mesh is shifted to leave out the zone's centre, so states at a band's very edge aren't sampled; a negative barrier means that the Fermi level lies in the band, and its size is rough", "VASP supplied the band edges' small steps from the k-mesh to the true extrema, and the spin–orbit shift", "the learned potential was given Y in place of Er"], "caution": "Some of these results are doubtful; see the notes after them.", "electron_barrier_eV": 0.51, "hole_barrier_eV": 0.14, "hse06_band_gap_eV": 0.65, "interface_energy_J_per_m2": 0.33, "interface_energy_with_no_reservoir_J_per_m2": 0.67, "values_are": "means over the cells", "cells_without_a_result": 0, "barrier_standard_error_eV": 0.14, "barrier_standard_error_is": "from the 0.14 eV by which such a contact's cells usually scatter", "chemical_potentials_against_the_elements_eV": {"Ge": 0.0, "Er": -0.97, "Au": -0.97}, "cells": [{"contact_face": "(110)", "contact_strains_percent": [-1.7, -1.7], "area_angstrom2": 68.3, "formula": "Au24Er27Ge84", "electron_barrier_eV": 0.51, "hole_barrier_eV": 0.14, "interface_energy_J_per_m2": 0.33, "rough_electron_barriers_at_the_semiconductors_upper_and_lower_faces_from_the_field_in_its_middle_eV": [0.43, 0.59], "k_mesh": [4, 4, 1], "largest_force_eV_per_angstrom": 0.097, "relaxation_settled": true, "thickest_mixed_layer_angstrom": 1.8, "contact_atoms": 51, "contact_atoms_over_3.6_angstrom_from_the_semiconductors": 32, "structure_from_the_learned_potential": {"lattice_angstrom": [[4.013, 5.676, 0.0], [-8.027, 5.676, 0.0], [-0.008, -1.813, 45.439]], "species": ["Er", "Er", "Er", "Er", "Au", "Au", "Au", "Au", "Au", "Au", "Au", "Au", "Er", "Er", "Er", "Er", "Ge", "Ge", "Ge", "Er", "Ge", "Ge", "Ge", "Er", "Ge", "Ge", "Ge", "Ge", "Ge", "Ge", "Ge", "Ge", "Ge", "Ge", "Ge", "Ge", "Ge", "Ge", "Ge", "Ge", "Ge", "Ge", "Ge", "Ge", "Ge", "Ge", "Ge", "Ge", "Ge", "Ge", "Ge", "Ge", "Ge", "Ge", "Ge", "Ge", "Ge", "Ge", "Ge", "Ge", "Ge", "Ge", "Ge", "Ge", "Ge", "Ge", "Ge", "Ge", "Ge", "Ge", "Ge", "Ge", "Ge", "Ge", "Ge", "Ge", "Ge", "Ge", "Ge", "Ge", "Ge", "Ge", "Ge", "Ge", "Ge", "Ge", "Ge", "Ge", "Ge", "Ge", "Ge", "Ge", "Ge", "Ge", "Ge", "Ge", "Ge", "Ge", "Ge", "Ge", "Ge", "Er", "Er", "Er", "Ge", "Au", "Er", "Au", "Er", "Au", "Au", "Er", "Er", "Au", "Er", "Er", "Au", "Au", "Au", "Er", "Au", "Er", "Au", "Er", "Au", "Er", "Au", "Er", "Au", "Er", "Au", "Er", "Au", "Er", "Au"], "cartesian_positions_angstrom": [[-5.911, 5.459, -20.132], [0.297, 5.408, -20.207], [-3.764, 8.264, -20.106], [-1.63, 2.444, -20.116], [-0.682, 8.316, -19.779], [-2.81, 5.344, -19.844], [1.339, 2.653, -19.564], [3.211, 5.285, -19.381], [-4.86, 6.786, -17.831], [-0.656, 4.031, -17.907], [-2.635, 9.731, -17.645], [1.21, 6.637, -17.699], [-1.824, 6.869, -17.259], [-3.531, 3.908, -17.217], [0.148, 1.262, -16.926], [2.433, 3.837, -16.671], [-4.149, 6.403, -15.394], [0.066, 7.36, -15.256], [-0.503, 4.005, -15.374], [-1.84, 9.71, -14.598], [-6.264, 7.36, -14.385], [3.748, 5.616, -14.271], [-1.779, 2.002, -14.231], [-1.977, 5.774, -13.618], [-4.063, 4.277, -12.138], [-4.031, 9.931, -12.14], [-2.006, 8.366, -12.076], [0.07, 4.379, -12.171], [1.968, 2.821, -12.158], [-1.961, 2.927, -11.943], [-4.01, 11.359, -10.096], [-6.015, 7.103, -10.103], [-4.032, 5.64, -10.078], [0.025, 5.651, -10.048], [-2.01, 7.064, -10.002], [2.008, 7.096, -10.018], [-6.02, 8.503, -8.055], [-4.015, 9.944, -8.061], [-4.015, 4.262, -8.034], [-2.009, 8.518, -8.023], [-1.997, 2.846, -8.022], [0.011, 4.265, -8.024], [-2.007, 7.095, -6.02], [-6.02, 7.095, -6.02], [2.007, 7.095, -6.02], [-4.013, 5.676, -6.02], [-8.027, 5.676, -6.02], [0.0, 5.676, -6.02], [-4.013, 4.257, -4.013], [-4.013, 9.932, -4.013], [0.0, 4.257, -4.013], [-2.007, 8.514, -4.013], [-6.02, 8.514, -4.013], [-2.007, 2.838, -4.013], [-2.007, 7.095, -2.007], [-6.02, 7.095, -2.007], [2.007, 7.095, -2.007], [-4.013, 5.676, -2.007], [-8.027, 5.676, -2.007], [0.0, 5.676, -2.007], [-4.013, 4.257, 0.0], [-4.013, 9.932, 0.0], [0.0, 4.257, 0.0], [-2.007, 8.514, 0.0], [-6.02, 8.514, 0.0], [-2.007, 2.838, 0.0], [-2.007, 7.095, 2.007], [-6.02, 7.095, 2.007], [2.007, 7.095, 2.007], [-4.013, 5.676, 2.007], [-8.027, 5.676, 2.007], [0.0, 5.676, 2.007], [-4.013, 4.257, 4.013], [-4.013, 9.932, 4.013], [0.0, 4.257, 4.013], [-2.007, 8.514, 4.013], [-6.02, 8.514, 4.013], [-2.007, 2.838, 4.013], [-2.007, 7.095, 6.02], [-6.02, 7.095, 6.02], [2.007, 7.095, 6.02], [-4.013, 5.676, 6.02], [-8.027, 5.676, 6.02], [0.0, 5.676, 6.02], [2.008, 2.877, 7.984], [-2.012, 8.515, 8.02], [-0.009, 4.27, 8.044], [-4.011, 4.244, 8.04], [-2.007, 2.821, 8.063], [-4.015, 9.968, 8.068], [-2.035, 7.024, 9.991], [-6.04, 7.331, 10.055], [-4.135, 5.687, 10.042], [-7.931, 5.766, 10.072], [-1.981, 1.428, 10.11], [0.061, 5.593, 10.152], [0.285, 3.898, 12.016], [-2.196, 8.431, 12.023], [-4.258, 4.247, 12.15], [-2.004, 2.815, 12.199], [-3.893, 10.207, 12.25], [-5.376, 7.564, 12.78], [-1.988, 5.682, 12.961], [1.93, 5.886, 13.567], [-7.222, 5.989, 14.573], [-2.978, 2.995, 14.872], [-0.077, 3.111, 14.841], [-4.344, 5.699, 14.881], [-2.024, 8.852, 14.952], [-5.03, 9.353, 15.086], [-0.369, 6.248, 15.206], [-5.58, 7.474, 17.151], [-2.21, 5.036, 17.007], [1.013, 4.666, 17.28], [-4.063, 10.719, 17.455], [0.344, 7.584, 17.665], [-5.054, 4.633, 17.663], [-0.71, 2.237, 17.663], [-2.719, 7.918, 17.762], [2.325, 6.319, 20.188], [-2.86, 3.39, 20.332], [-1.886, 9.268, 20.206], [-6.721, 6.548, 19.976], [0.14, 3.696, 19.945], [-0.707, 6.532, 20.405], [-3.711, 6.251, 20.058], [-4.883, 9.047, 20.041], [-3.811, 10.578, 22.765], [-0.796, 2.108, 22.605], [0.205, 7.794, 22.929], [-4.785, 4.983, 22.682], [-5.848, 7.758, 22.717], [1.223, 4.947, 22.639], [-1.783, 4.929, 22.809], [-2.844, 7.711, 22.619]]}, "structure_relaxed_in_r2scan": {"lattice_angstrom": [[4.013, 5.676, 0.0], [-8.027, 5.676, 0.0], [-0.106, -1.888, 44.964]], "species": ["Er", "Er", "Er", "Er", "Au", "Au", "Au", "Au", "Au", "Au", "Au", "Au", "Er", "Er", "Er", "Er", "Ge", "Ge", "Ge", "Er", "Ge", "Ge", "Ge", "Er", "Ge", "Ge", "Ge", "Ge", "Ge", "Ge", "Ge", "Ge", "Ge", "Ge", "Ge", "Ge", "Ge", "Ge", "Ge", "Ge", "Ge", "Ge", "Ge", "Ge", "Ge", "Ge", "Ge", "Ge", "Ge", "Ge", "Ge", "Ge", "Ge", "Ge", "Ge", "Ge", "Ge", "Ge", "Ge", "Ge", "Ge", "Ge", "Ge", "Ge", "Ge", "Ge", "Ge", "Ge", "Ge", "Ge", "Ge", "Ge", "Ge", "Ge", "Ge", "Ge", "Ge", "Ge", "Ge", "Ge", "Ge", "Ge", "Ge", "Ge", "Ge", "Ge", "Ge", "Ge", "Ge", "Ge", "Ge", "Ge", "Ge", "Ge", "Ge", "Ge", "Ge", "Ge", "Ge", "Ge", "Ge", "Er", "Er", "Er", "Ge", "Au", "Er", "Au", "Er", "Au", "Au", "Er", "Er", "Au", "Er", "Er", "Au", "Au", "Au", "Er", "Au", "Er", "Au", "Er", "Au", "Er", "Au", "Er", "Au", "Er", "Au", "Er", "Au", "Er", "Au"], "cartesian_positions_angstrom": [[-5.904, 5.452, -20.003], [0.295, 5.434, -20.066], [-3.784, 8.29, -19.905], [-1.668, 2.504, -19.918], [-0.695, 8.324, -19.769], [-2.827, 5.392, -19.71], [1.301, 2.628, -19.57], [3.19, 5.324, -19.261], [-4.936, 6.818, -17.736], [-0.649, 4.086, -17.79], [-2.666, 9.769, -17.524], [1.209, 6.645, -17.567], [-1.829, 6.92, -17.231], [-3.606, 3.952, -17.184], [0.137, 1.287, -16.837], [2.43, 3.865, -16.656], [-4.103, 6.347, -15.358], [0.024, 7.411, -15.235], [-0.568, 3.863, -15.277], [-1.81, 9.714, -14.567], [-6.194, 7.336, -14.392], [3.77, 5.569, -14.252], [-1.793, 1.913, -14.188], [-1.932, 5.794, -13.588], [-4.042, 4.296, -12.145], [-4.014, 9.902, -12.109], [-1.985, 8.364, -12.084], [0.071, 4.317, -12.161], [1.99, 2.779, -12.155], [-1.977, 2.904, -11.939], [-4.004, 11.342, -10.084], [-6.005, 7.081, -10.09], [-4.015, 5.635, -10.071], [0.027, 5.664, -10.07], [-2.007, 7.076, -9.994], [2.021, 7.088, -10.007], [-6.02, 8.498, -8.06], [-4.012, 9.936, -8.052], [-4.008, 4.261, -8.031], [-2.002, 8.521, -8.011], [-1.995, 2.843, -8.019], [0.012, 4.265, -8.039], [-2.007, 7.095, -6.02], [-6.02, 7.095, -6.02], [2.007, 7.095, -6.02], [-4.013, 5.676, -6.02], [-8.027, 5.676, -6.02], [0.0, 5.676, -6.02], [-4.013, 4.257, -4.013], [-4.013, 9.932, -4.013], [0.0, 4.257, -4.013], [-2.007, 8.514, -4.013], [-6.02, 8.514, -4.013], [-2.007, 2.838, -4.013], [-2.007, 7.095, -2.007], [-6.02, 7.095, -2.007], [2.007, 7.095, -2.007], [-4.013, 5.676, -2.007], [-8.027, 5.676, -2.007], [0.0, 5.676, -2.007], [-4.013, 4.257, 0.0], [-4.013, 9.932, 0.0], [0.0, 4.257, 0.0], [-2.007, 8.514, 0.0], [-6.02, 8.514, 0.0], [-2.007, 2.838, 0.0], [-2.007, 7.095, 2.007], [-6.02, 7.095, 2.007], [2.007, 7.095, 2.007], [-4.013, 5.676, 2.007], [-8.027, 5.676, 2.007], [0.0, 5.676, 2.007], [-4.013, 4.257, 4.013], [-4.013, 9.932, 4.013], [0.0, 4.257, 4.013], [-2.007, 8.514, 4.013], [-6.02, 8.514, 4.013], [-2.007, 2.838, 4.013], [-2.007, 7.095, 6.02], [-6.02, 7.095, 6.02], [2.007, 7.095, 6.02], [-4.013, 5.676, 6.02], [-8.027, 5.676, 6.02], [0.0, 5.676, 6.02], [2.027, 2.852, 8.012], [-2.014, 8.494, 8.038], [0.012, 4.26, 8.045], [-4.011, 4.224, 8.02], [-1.999, 2.827, 8.05], [-4.008, 9.961, 8.067], [-2.048, 7.002, 10.037], [-6.006, 7.305, 10.101], [-4.145, 5.646, 10.015], [-7.917, 5.771, 10.06], [-1.974, 1.435, 10.099], [0.059, 5.597, 10.15], [0.214, 3.957, 12.058], [-2.172, 8.404, 12.086], [-4.25, 4.259, 12.134], [-2.032, 2.844, 12.195], [-3.89, 10.192, 12.234], [-5.376, 7.642, 12.835], [-2.063, 5.683, 13.109], [1.926, 5.896, 13.462], [-7.242, 5.964, 14.469], [-2.915, 2.938, 14.89], [-0.033, 3.139, 14.855], [-4.404, 5.665, 14.878], [-1.995, 8.843, 14.973], [-5.025, 9.416, 15.061], [-0.297, 6.163, 15.214], [-5.521, 7.492, 17.107], [-2.221, 5.038, 16.989], [1.047, 4.671, 17.365], [-4.013, 10.765, 17.369], [0.336, 7.601, 17.563], [-5.056, 4.649, 17.66], [-0.685, 2.245, 17.64], [-2.677, 7.9, 17.697], [2.283, 6.292, 20.015], [-2.915, 3.428, 20.033], [-1.982, 9.294, 20.112], [-6.752, 6.552, 19.941], [0.095, 3.683, 19.91], [-0.742, 6.549, 20.245], [-3.768, 6.284, 19.973], [-5.002, 9.036, 19.724], [-3.811, 10.714, 22.581], [-0.829, 2.158, 22.344], [0.199, 7.854, 22.641], [-4.825, 5.059, 22.523], [-5.817, 7.88, 22.481], [1.234, 5.008, 22.486], [-1.82, 4.978, 22.605], [-2.866, 7.739, 22.467]]}}], "notes_on_the_results": {"notes": ["in its cell the two crystals have mixed, so the interface isn't abrupt: the barrier there is that of the mixed layer found, and not of the contact's own crystal and face, and the interface energy includes the heat of that reaction, as far as this thin cell and short search let it go", "the search could add or remove atoms at the chemical potentials given, as if from a reservoir, and the interface energy includes what that gained; had the two crystals been their only source, with pure elements left over, the same cells would give 0.67 J/m², or less if those elements reacted in turn"]}, "run_times": ["structure search with the learned potential PET-MAD (135 atoms): 527 s on 16 vCPUs (AMD EPYC).", "r²SCAN relaxation in our DFT code (135 atoms): 229 s on 16 vCPUs (AMD EPYC).", "r²SCAN single point in our DFT code (135 atoms): 557 s on 60 vCPUs (Intel Xeon)."]}